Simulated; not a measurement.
{"title": "Si₂H₆(g) → SiH₃* + SiH₃*, at an adatom and the nearest rest atom (bare Al and bare N) on AlN(000-1)-2×2 with Al adatoms", "sort": "dissociative adsorption", "process": "epitaxy on AlN from the vapour, or its doping, pretreatment or contamination", "equation": "Si₂H₆(g) → SiH₃* + SiH₃*", "surface": "AlN(000-1)-2×2 with Al adatoms: the face that ends in N, with one adatom over a hollow and one rest atom in each 2×2 unit. It is clean. The site is an adatom and the nearest rest atom (Al and N), which are bare. In the equation, * marks a group on the surface.", "molecules": ["disilane"], "series": [{"series": "dissociative adsorption, as the reaction changes (crystal: AlN; face: (000-1)-2×2 with metal adatoms; cover of the other sites: none; at an adatom and the nearest rest atom (bare Al and bare N))", "what_changes": "the reaction", "here": "Si₂H₆(g) → SiH₃* + SiH₃*"}, {"series": "dissociative adsorption, as the crystal changes (reaction: Si₂H₆(g) → SiH₃* + SiH₃*; face: (000-1)-2×2 with metal adatoms; cover of the other sites: none; site: an adatom and the nearest rest atom)", "what_changes": "the crystal", "here": "AlN, at an adatom and the nearest rest atom (bare Al and bare N)"}, {"series": "dissociative adsorption, as the face changes (reaction: Si₂H₆(g) → SiH₃* + SiH₃*; crystal: AlN; cover of the other sites: none)", "what_changes": "the face", "here": "(000-1)-2×2 with metal adatoms, at an adatom and the nearest rest atom (bare Al and bare N)"}], "method": {"slab": "The slab has 8 atomic layers, and was built at the bulk's r²SCAN+rVV10 lattice constants. Its lowest two layers are held, as is the underside's ending of H on three dangling bonds in four and NH₃ on the fourth. The top's reconstruction and cover were chosen, and weren't tested against others. For this record DFT relaxed all but the 45 held atoms of the slab's 120 (Al₅₁N₅₁H₁₈), in a periodic cell of 10.75 by 10.75 Å at 120° (1.00 nm²) that is 27.5 Å high.", "dft": "Plane-wave PAW DFT in our DFT code, with a cutoff of 510 eV (around which the plane waves fade out), a 2×2 mesh of k-points shifted from Γ by 0.5 and 0.5 of a step, Gaussian smearing of 0.02 eV and a dipole correction. Each gas is one molecule in a box, at the same cutoff. Structures were converged on r²SCAN+rVV10's own forces, to 0.03 eV/Å unless a doubt says otherwise, by our optimiser, in which a learned potential only chooses the next point. Each energy is then a single point with a search for lower electronic states, magnetic ones included. The values in HSE06-D3(BJ), rev-vdW-DF2, RPBE and ωB97M-V are such single points on r²SCAN+rVV10's structures, and not those methods' own minima or saddles. RPBE has no dispersion term, so can put a state that dispersion binds, as it does a large adsorbed molecule, far too high.", "search": "Paths were searched with the potential PET-MAD (PET-MAD-S 1.6, learned from r²SCAN without spin), with D3(BJ) added. From 2 choices of reacting atoms it relaxed 240 poses with the bonds half made, tried to climb from 8 of them to saddles, and drove the bonds from 78 other starts, and found 0 paths. The choices were of these sorts: SiH₃ goes to the Al adatom and SiH₃ to the N rest atom; SiH₃ goes to the N rest atom and SiH₃ to the Al adatom. A path, or another reaction altogether, may exist.", "zero_point_terms": "They are harmonic, from the vibrations of 16 atoms at and around the reacting bonds, with all the others held. Each is for r²SCAN+rVV10's own states, and needn't suit a method whose value is between others."}, "known_errors": ["This sort of step missed our check against measurements. Against 3 measured activation energies of hydrides' and HCl's sticking on Si(001) and Ge(001), with zero-point terms added and the lowest of our mechanisms for each, r²SCAN+rVV10 was off by 0.33 eV on average (98% of their mean size), and too low in each. On the same structures the error was 0.26 eV (77%) in HSE06-D3(BJ), 0.21 eV (62%) in rev-vdW-DF2, 0.19 eV (57%) in RPBE. An apparent activation energy of sticking is only a rough measure of the saddle's energy from the gas.", "In 94 random steps of this kind, a second search with two to four times the tries found a path more than 0.1 eV lower, or one with no barrier, in 6, where barriers averaged 1.0 eV. Six slower ones hadn't ended, and neither search can find a mechanism that wasn't among its routes.", "On our structures, mostly of non-metals, VASP's single points repeated 133 of r²SCAN+rVV10's barriers to 0.008 eV on average (1% of their mean size), and 159 reaction energies to 0.012 eV (1%). A finer k-mesh moved such values by under 0.01 eV on average (under 1%), and by 0.17 eV at most.", "Energies are electronic ones, extrapolated to no smearing, with no zero-point, thermal or entropy terms and no spin–orbit coupling. They hold for this slab and coverage, and the slab's size wasn't varied for this case."], "reacting_bonds": {"where_the_product's_search_began": "SiH₃ goes to the N rest atom and SiH₃ to the Al adatom", "bonds_to_form": ["Si121–N4", "Si122–Al119"], "bonds_to_break": ["Si121–Si122"]}, "outcome": "No path for this step was found, so the barrier is unknown. One search ended thus: “The search with the potential found no path.” The product is the lowest that a separate search with the potential found, relaxed by DFT.", "values": [{"quantity": "barrier", "definition": "No path was found.", "eV": null}, {"quantity": "reaction energy", "definition": "The energy of the surface after the step less that of the reactants apart. It's negative where the step releases energy.", "eV": {"r²SCAN+rVV10": -3.22, "HSE06-D3(BJ)": -3.62, "rev-vdW-DF2": -3.03, "RPBE": -2.34, "ωB97M-V": -3.46}, "agreement": "The slab's 4 methods with dispersion agree on the sign, and span 0.59 eV, or 18% of r²SCAN+rVV10's value. RPBE, without dispersion, has the same sign as r²SCAN+rVV10.", "zero_point_term_to_add_eV": {"r²SCAN+rVV10": 0.04}}], "states": {"about": "All of these are r²SCAN+rVV10's, unless a key names another method. An atom's number is its place in the cell, and a bonded neighbour is any atom within about 1.3 times the sum of the covalent radii, which at a saddle can be a mere contact. Energies count from the surface before the step, with any arriving gas far away. Stiff vibrations are the harmonic ones above 1300 cm⁻¹, of the atoms around the reacting bonds alone. Bader's charges are left out where their basins were doubtful, and on a slab with covalent bonds between like atoms, where their signs can mislead. Löwdin's are on another scale, and are too positive by the electrons that their orbitals miss, as their mean shows. A slab's gap and edges are those of the whole thin slab at its k-points, surface states and underside included, so they aren't the material's own. Those points omit Γ, so they can overstate even the slab's gap, and serve only to compare states. Where a molecule has no bound empty level, its LUMO is a state of its box. The dipole is the whole cell's, and is positive where its positive end is on top.", "in_order": [{"state": "the surface before the step", "is": "a minimum", "bonded_neighbours_Å": {"N4": "Al16 1.78, Al18 1.78, Al13 1.78", "Al119": "N10 1.86, N5 1.86, N8 1.86"}, "bader_charges_e": {"N4": -2.45, "Al119": 2.3}, "loewdin_charges_e": {"N4": -1.07, "Al119": 1.14, "mean of all atoms": 0.04}, "gap_eV": {"r²SCAN+rVV10": 1.77, "HSE06-D3(BJ)": 2.37}, "band_edges_from_the_vacuum_eV": {"r²SCAN+rVV10": {"highest_filled": -4.38, "lowest_empty": -2.61}, "HSE06-D3(BJ)": {"highest_filled": -4.71, "lowest_empty": -2.34}}, "dipole_e_Å": 0.97}, {"state": "the arriving gas", "is": "a molecule of Si₂H₆", "lengths_Å": {"Si121–Si122": 2.34}, "stiff_vibrations_per_cm": [2209, 2214, 2215, 2216, 2224, 2225], "bonded_neighbours_Å": {"Si121": "H126 1.48, H127 1.48, H128 1.48, Si122 2.34", "Si122": "H125 1.48, H124 1.48, H123 1.48, Si121 2.34"}, "loewdin_charges_e": {"Si121": 0.4, "Si122": 0.4, "mean of all atoms": 0.05}, "homo_lumo_gap_eV": {"r²SCAN+rVV10": 7.19, "HSE06-D3(BJ)": 7.45}}, {"state": "the surface after the step", "is": "a minimum", "energy_eV": -3.22, "lengths_Å": {"Si121–N4": 1.74, "Si122–Al119": 2.45, "Si121–Si122": 4.27}, "stiff_vibrations_per_cm": [2074, 2096, 2163, 2165, 2166, 2227], "bonded_neighbours_Å": {"N4": "Si121 1.74, Al13 1.89, Al16 1.89, Al18 1.93", "Al119": "N10 1.95, N5 2.01, N8 2.01, Si122 2.45", "Si121": "H126 1.48, H127 1.50, H128 1.50, N4 1.74", "Si122": "H123 1.49, H124 1.49, H125 1.49, Al119 2.45"}, "bader_charges_e": {"N4": -2.49, "Al119": 2.33, "Si121": 2.89, "Si122": 1.39, "sum over the atoms from the gas": 0.06}, "loewdin_charges_e": {"N4": -1.01, "Al119": 0.88, "Si121": 0.93, "Si122": 0.22, "mean of all atoms": 0.03}, "gap_eV": {"r²SCAN+rVV10": 1.79, "HSE06-D3(BJ)": 2.46}, "band_edges_from_the_vacuum_eV": {"r²SCAN+rVV10": {"highest_filled": -5.35, "lowest_empty": -3.57}, "HSE06-D3(BJ)": {"highest_filled": -5.82, "lowest_empty": -3.36}}, "dipole_e_Å": 0.39}]}, "structures": {"about": "Positions in Å of the reacting groups and the atoms that hold them, with the vacuum along +z. The slab is periodic in its plane, so two bonded atoms may be printed a cell apart. The minima and saddles are r²SCAN+rVV10's.", "the surface before the step": "N4 4.48 1.55 16.24; N5 1.85 3.21 16.43; N8 4.36 4.66 16.43; N10 1.85 6.10 16.43; Al13 3.64 0.10 15.67; Al16 6.16 1.55 15.67; Al18 3.64 3.01 15.67; Al119 2.69 4.66 17.24", "the surface after the step": "N4 4.48 1.55 16.37; N5 1.86 3.20 16.44; N8 4.36 4.65 16.44; N10 1.86 6.10 16.41; Al13 3.61 0.05 15.64; Al16 6.22 1.56 15.64; Al18 3.58 3.12 15.69; Al119 2.66 4.70 17.51; Si121 4.51 1.51 18.12; Si122 2.58 4.85 19.95; H123 2.01 3.63 20.60; H124 3.94 5.02 20.55; H125 1.76 6.00 20.43; H126 3.86 2.69 18.73; H127 3.83 0.29 18.66; H128 5.91 1.45 18.65"}, "run_times": ["relaxations with the learned potential PET-MAD and D3(BJ) (120 atoms): 26 s on 8 vCPUs (Intel Xeon).", "search for the step's paths with the learned potential PET-MAD and D3(BJ), 2 runs (128 atoms): 6,163 to 9,484 s each on 16 vCPUs (AMD EPYC).", "search for the lowest product with the learned potential PET-MAD and D3(BJ) (128 atoms): 303 s on 16 vCPUs (AMD EPYC).", "r²SCAN+rVV10 relaxation in our DFT code, with the learned potential PET-MAD choosing the steps, 2 runs (120 to 128 atoms): 33 to 221 s each on 16 vCPUs (AMD EPYC, Intel Xeon).", "r²SCAN+rVV10 single point in our DFT code, with a search for lower electronic states, 2 runs (120 to 128 atoms): 56 to 86 s each on 16 vCPUs (AMD EPYC).", "r²SCAN+rVV10 relaxation of a molecule in our DFT code, with the learned potential PET-MAD choosing the steps (8 atoms): 16 s on 8 vCPUs (AMD EPYC).", "r²SCAN+rVV10 single point of a molecule in our DFT code, with a search for lower electronic states (8 atoms): 25 s on 8 vCPUs (AMD EPYC).", "rev-vdW-DF2 single point of a molecule in our DFT code, with a search for lower electronic states (8 atoms): 11 s on 8 vCPUs (AMD EPYC).", "RPBE single point of a molecule in our DFT code, with a search for lower electronic states (8 atoms): 6 s on 8 vCPUs (AMD EPYC).", "HSE06-D3(BJ) single point of a molecule in our DFT code, with a search for lower electronic states (8 atoms): 13 s on 8 vCPUs (AMD EPYC).", "ωB97M-V single point of a molecule in our DFT code, with a search for lower electronic states (8 atoms): 54 s on 8 vCPUs (AMD EPYC).", "rev-vdW-DF2 single point in our DFT code, with a search for lower electronic states, 2 runs (120 to 128 atoms): 41 to 74 s each on 16 vCPUs (AMD EPYC, Intel Xeon 6975P-C).", "RPBE single point in our DFT code, with a search for lower electronic states, 2 runs (120 to 128 atoms): 44 to 56 s each on 16 vCPUs (AMD EPYC, Intel Xeon).", "HSE06-D3(BJ) single point in our DFT code, with a search for lower electronic states (120 atoms): 15 s on one H200.", "ωB97M-V single point in our DFT code, with a search for lower electronic states (120 atoms): 41 s on one H200.", "HSE06-D3(BJ) single point in our DFT code, with a search for lower electronic states (128 atoms): 17 s on one H100.", "ωB97M-V single point in our DFT code, with a search for lower electronic states (128 atoms): 44 s on one H100.", "r²SCAN+rVV10 force constants by finite differences in our DFT code, 2 runs (120 to 128 atoms): 282 to 1,055 s each on 16 vCPUs (AMD EPYC).", "r²SCAN+rVV10 force constants by finite differences in our DFT code (8 atoms): 80 s on 8 vCPUs (AMD EPYC)."]}